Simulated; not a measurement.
{"material": "amorphous C₆₁N₂₂Si₁₇ at 3.055 g/cm³", "family": "covalent amorphous films", "design": {"base": "C", "second": "N", "second_percent": 22, "third": "Si", "third_percent": 17, "fourth": null, "fourth_percent": 0, "packing": 94}, "nominal_atomic_percent": {"C": 61.0, "N": 22.0, "Si": 17.0}, "method": "One cell of this glass, which learned potentials quenched from the melt and DFT then relaxed. One cell's values scatter about the glass's. Springs hindered gas molecules from forming while it was hot, and where there is Si they also hinder any O from bonding to C or H. The density is an input. So fast a quench leaves far more dangling bonds than a real film has, and the composition may really crystallise or unmix. VASP then calculated the cells in r²SCAN+rVV10 at one k-point, without spin. A cell counts as relaxed if no force is over 0.15 eV/Å. A learned potential proposes how the ions follow a strain or a field, and directions in which it slides are pinned. That can leave one cell's modulus a fifth too high. The moduli are Voigt's averages, an upper bound. Neighbours are counted within 0.4 Å of the sum of their covalent radii but not across four-membered rings, and their means are over the atoms other than hydrogen. The mean bond length averages each kind of bond's median, and leaves out bonds to hydrogen. The formation energy is from the elements' crystals and molecules, whose runs had their own cutoff and k-meshes, with no correction. The electrons' responses are plain r²SCAN's. The spectrum is of independent electrons on a finer mesh, with the empty bands raised by HSE06's shift. The index is at 633 nm, from ε∞ in a finite field, with that spectrum's dispersion. A defect's absorption can pull a cell's index below √ε∞.", "check_against_measurements": {"summary": "Against measurements on deposited films, at their measured densities, this method's mean error, and its root-mean-square error in a change, were: Young's modulus 15% high and 31% (9 cases, and 4 with no value); index 31% high and 76% (10 cases, and 7 with no value); dielectric constant κ 4% low and 23% (13 cases, and 1 with no value). Over amorphous materials of all sorts, they were 1% high and 2% for 50 bond lengths, and 1% high and 13% for 53 coordination numbers. The index did no better than predicting no change. No formation energy or thermal conductivity was compared.", "properties": {"Young's modulus": {"bar": "missed, with an error in a change of 31%, against a bar of 22% and 143% for predicting no change", "least_change_taken_as_resolved": "37%"}, "dielectric constant κ": {"bar": "missed, with an error in a change of 23%, against a bar of 15% and 40% for predicting no change", "least_change_taken_as_resolved": "27%"}, "mean bond length": {"bar": "missed, with an error in a change of 2.7% among films, against a bar of 2% and 22% for predicting no change", "least_change_taken_as_resolved": "4%"}, "mean coordination number": {"bar": "missed, with an error in a change of 13% (15% among films), against a bar of 10% and 69% for predicting no change", "least_change_taken_as_resolved": "17%"}}, "failed": {"refractive index": "an error in a change of 76%, against a bar of 3.5% and 18% for predicting no change"}}, "caution": "Some of these results are doubtful; see the notes after them.", "atoms_in_the_cell": {"C": 61, "N": 22, "Si": 17}, "density_g_per_cm3": 3.055, "youngs_modulus_gpa": 393.698, "mean_coordination": 3.44, "mean_bond_length_angstrom": 1.609, "formation_energy_ev_per_atom": 0.141, "pressure_gpa": 6.657, "bulk_modulus_gpa": 246.029, "shear_modulus_gpa": 159.612, "hse06_gap_between_levels_at_gamma_ev": 0.822, "failures": ["It gave no response to a field. Its ε∞ was very uneven or far too large, as a level in the gap can make it, and is left out."], "structure_from_the_learned_potential": {"cubic_cell_side_angstrom": 9.38, "positions_angstrom": {"C": [[9.168, 0.643, 2.933], [2.365, 8.236, 2.084], [8.355, 1.527, 3.726], [7.798, 4.329, 3.662], [2.867, 2.169, 0.26], [2.637, 7.169, 4.621], [4.418, 8.507, 3.557], [9.0, 1.766, 4.912], [9.364, 9.33, 0.506], [0.966, 0.437, 3.605], [2.768, 1.096, 2.527], [0.965, 4.058, 4.589], [2.385, 4.17, 6.442], [2.354, 4.154, 4.12], [3.952, 2.966, 0.827], [3.925, 8.056, 2.146], [0.294, 1.738, 8.932], [2.942, 3.727, 7.654], [4.804, 3.661, 0.055], [8.576, 2.039, 6.27], [4.024, 1.56, 2.892], [6.589, 3.386, 3.543], [1.077, 3.847, 6.019], [5.065, 3.825, 6.752], [5.486, 3.877, 2.487], [2.704, 3.569, 2.931], [2.234, 9.273, 3.182], [7.653, 5.435, 5.805], [5.082, 7.008, 6.81], [6.907, 5.217, 4.549], [5.151, 5.356, 2.796], [6.952, 1.662, 1.865], [8.584, 9.233, 1.828], [4.354, 4.084, 8.007], [0.279, 3.013, 6.856], [9.242, 3.987, 3.64], [3.246, 4.68, 5.256], [3.108, 8.605, 4.364], [0.881, 2.666, 8.08], [4.632, 4.073, 5.498], [6.479, 3.527, 6.408], [1.005, 1.254, 4.779], [6.142, 0.925, 4.191], [6.038, 3.935, 4.902], [1.947, 1.839, 1.444], [5.428, 7.486, 4.309], [0.984, 8.223, 0.027], [6.082, 3.738, 0.971], [4.716, 6.908, 5.517], [6.989, 1.955, 3.34], [8.672, 0.693, 8.647], [4.129, 3.011, 2.371], [5.849, 6.065, 3.747], [0.314, 3.603, 2.331], [0.788, 1.244, 0.702], [7.005, 2.118, 6.634], [3.462, 6.243, 5.139], [7.382, 4.562, 6.814], [4.881, 0.615, 3.515], [2.198, 2.919, 8.476], [5.941, 1.37, 5.724]], "N": [[2.209, 8.581, 0.689], [2.376, 5.77, 1.353], [7.252, 0.387, 1.59], [8.762, 6.179, 6.168], [6.705, 7.381, 1.567], [2.417, 6.551, 7.982], [6.646, 2.378, 0.801], [1.621, 3.144, 2.155], [1.341, 6.818, 4.197], [4.824, 1.171, 6.263], [7.404, 6.877, 8.422], [4.844, 6.317, 0.122], [0.657, 8.441, 6.392], [1.977, 1.436, 5.601], [8.197, 7.751, 4.068], [6.033, 9.294, 8.58], [3.027, 9.257, 7.604], [0.15, 5.186, 9.025], [9.213, 6.292, 1.986], [7.124, 4.688, 0.701], [4.464, 8.958, 1.107], [7.372, 8.785, 6.322]], "Si": [[1.421, 6.665, 2.503], [6.518, 6.238, 0.344], [8.418, 5.629, 7.803], [3.298, 0.452, 5.937], [6.076, 8.79, 0.845], [6.879, 8.601, 4.695], [8.815, 0.197, 6.863], [3.369, 0.232, 9.276], [6.457, 7.99, 7.5], [0.059, 7.347, 5.177], [4.079, 6.065, 8.01], [8.812, 4.762, 1.203], [8.179, 7.536, 2.389], [1.41, 6.299, 9.353], [6.956, 1.377, 8.517], [4.031, 6.271, 1.632], [1.754, 8.132, 7.673]]}}, "structure_relaxed_by_dft": {"cubic_cell_side_angstrom": 9.38, "positions_angstrom": {"C": [[9.167, 0.676, 2.924], [2.37, 8.22, 2.096], [8.346, 1.516, 3.761], [7.82, 4.391, 3.428], [2.876, 2.162, 0.251], [2.627, 7.18, 4.632], [4.404, 8.506, 3.567], [8.999, 1.778, 4.928], [9.371, 9.33, 0.513], [0.975, 0.485, 3.57], [2.772, 1.084, 2.495], [0.989, 4.043, 4.596], [2.4, 4.162, 6.44], [2.377, 4.152, 4.125], [3.942, 2.969, 0.82], [3.916, 8.056, 2.165], [0.313, 1.731, 8.929], [2.963, 3.713, 7.646], [4.791, 3.672, 0.057], [8.57, 2.05, 6.298], [4.02, 1.555, 2.893], [6.585, 3.384, 3.524], [1.08, 3.859, 6.039], [5.091, 3.851, 6.734], [5.483, 3.876, 2.487], [2.735, 3.58, 2.927], [2.223, 9.265, 3.166], [7.717, 5.409, 5.761], [5.055, 7.033, 6.805], [6.944, 5.227, 4.482], [5.155, 5.353, 2.8], [6.949, 1.66, 1.864], [8.587, 9.248, 1.825], [4.369, 4.106, 7.997], [0.256, 3.046, 6.878], [9.308, 3.959, 3.645], [3.264, 4.688, 5.254], [3.09, 8.611, 4.373], [0.875, 2.69, 8.095], [4.654, 4.095, 5.48], [6.492, 3.533, 6.368], [1.006, 1.279, 4.784], [6.123, 0.932, 4.199], [6.079, 3.942, 4.875], [1.972, 1.822, 1.423], [5.416, 7.497, 4.305], [0.971, 8.211, 0.032], [6.04, 3.752, 0.963], [4.708, 6.913, 5.517], [6.978, 1.943, 3.348], [8.675, 0.689, 8.665], [4.134, 3.017, 2.373], [5.856, 6.08, 3.732], [0.382, 3.57, 2.358], [0.803, 1.231, 0.692], [7.0, 2.124, 6.606], [3.457, 6.246, 5.135], [7.447, 4.53, 6.757], [4.853, 0.625, 3.546], [2.21, 2.913, 8.47], [5.933, 1.369, 5.718]], "N": [[2.201, 8.562, 0.699], [2.382, 5.747, 1.374], [7.251, 0.394, 1.572], [8.784, 6.177, 6.173], [6.731, 7.381, 1.541], [2.383, 6.508, 8.003], [6.618, 2.375, 0.806], [1.669, 3.127, 2.162], [1.34, 6.818, 4.212], [4.807, 1.202, 6.266], [7.381, 6.861, 8.378], [4.833, 6.348, 0.12], [0.654, 8.451, 6.403], [1.953, 1.437, 5.641], [8.2, 7.77, 4.079], [6.032, 9.285, 8.573], [3.042, 9.212, 7.607], [0.073, 5.164, 9.127], [9.239, 6.335, 2.002], [7.072, 4.675, 0.623], [4.462, 8.932, 1.109], [7.379, 8.794, 6.322]], "Si": [[1.437, 6.646, 2.523], [6.508, 6.243, 0.311], [8.419, 5.575, 7.84], [3.281, 0.455, 5.965], [6.071, 8.789, 0.836], [6.881, 8.607, 4.705], [8.821, 0.216, 6.875], [3.368, 0.208, 9.287], [6.457, 7.995, 7.487], [0.061, 7.358, 5.193], [4.054, 6.066, 8.019], [8.658, 4.751, 1.435], [8.187, 7.556, 2.398], [1.353, 6.25, 0.01], [6.946, 1.371, 8.497], [4.033, 6.263, 1.633], [1.744, 8.103, 7.692]]}}, "notes_on_the_results": {"known_limit": "A later test found that the cells of amorphous C₆₁N₂₂Si₁₇ at 3.055 g/cm³ (a packing of 94) have partly unmixed. On average, C is 88% of the atoms in a cell's richer half and 31% in the other, where a random mix would give about 69% and 53%. The means over the cells may therefore depend on their size, and needn't be a uniform film's. "}, "run_times": ["melt and quenches on learned NEPs in LAMMPS, and an anneal on PET-MAD-S 1.6, 6 runs (100 atoms): 5,034 to 5,459 s each on 4 vCPUs (AMD EPYC).", "r²SCAN+rVV10 relaxation in VASP, 4 runs (100 atoms): 281 to 449 s each on 16 vCPUs (AMD EPYC, Intel Xeon).", "r²SCAN response to a field in VASP, 2 runs (100 atoms): 1,363 to 1,969 s each on 16 vCPUs (AMD EPYC).", "r²SCAN+rVV10 force constants in VASP (100 atoms): 481 s on 16 vCPUs (AMD EPYC).", "r²SCAN+rVV10 elastic constants in VASP, 4 runs (100 atoms): 570 to 691 s each on 16 vCPUs (AMD EPYC).", "HSE06 levels in VASP, 2 runs (100 atoms): 55 to 97 s each on 16 vCPUs (AMD EPYC, Intel Xeon).", "r²SCAN optical spectrum in VASP, 2 runs (100 atoms): 278 to 356 s each on 16 vCPUs (AMD EPYC).", "r²SCAN+rVV10 force constants in VASP, with no result: 358 s on 16 vCPUs (AMD EPYC)."]}